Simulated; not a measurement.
{"formula": "Rh2MnSn", "space_group": "I4/mmm", "property": "relaxed structure and ground state", "method": {"name": "revPBE", "program": "dft", "in_general": "The crystal is relaxed with density functional theory in a plane-wave PAW code, using revPBE, a GGA functional, with spin. DFT starts from a learned potential's guess (PET-MAD or PET-OMat) where that lies near the starting structure, and from the starting structure too where the guess goes far. A few collinear magnetic orders are tried wherever a moment survives, and the relaxation keeps the starting symmetry unless such an order lowers it. All this is at 0 K, for perfectly ordered crystals, without zero-point energy, spin–orbit coupling, a Hubbard U or long-range dispersion forces."}, "structure": {"cell": {"a": 4.267, "c": 6.928}, "sites": [["Rh", "4d", 0, 0.5, 0.25], ["Mn", "2a", 0, 0, 0], ["Sn", "2b", 0, 0, 0.5]], "relaxed_in": "revPBE", "starting_structure": "a measured one from the Crystallography Open Database", "before_relaxation": {"space_group": "Fm-3m", "cell": {"a": 6.242}, "sites": [["Rh", "8c", 0.25, 0.25, 0.25], ["Mn", "4a", 0, 0, 0], ["Sn", "4b", 0.5, 0.5, 0.5]]}}, "values": {"volume_Å3_per_atom": 15.77, "density_g_per_cm3": 9.99, "formation_energy_eV_per_atom": -0.436, "band_gap_eV": 0.0, "magnetic_order": "antiferromagnetic", "net_spin_moment_μB_per_formula_unit": 0.0, "largest_atomic_spin_moment_μB": 3.82}, "measured": ["Measured at an unlisted temperature, in space group Fm-3m: a = 6.242 Å (Suits, Solid State Communications 18, 423, 1976; COD 1539535). The relaxed volume is 3.7% larger. The relaxed crystal is less symmetric than the measured one: its cell's shape differs by strains of up to 9.2%."], "notes_on_the_results": {"notes": ["Relaxed Rh₂MnSn: space group I4/mmm, 4 atoms in the primitive cell, 15.77 Å³ per atom, 9.99 g/cm³", "The crystal began in space group Fm-3m with 4 atoms in the primitive cell, and lost some of that symmetry.", "Neighbours: Rh has 4 Mn at 2.75 Å, 4 Sn at 2.75 Å and 4 Rh at 3.02 Å. Mn has 8 Rh at 2.75 Å and 4 Sn at 3.02 Å. Sn has 8 Rh at 2.75 Å and 4 Mn at 3.02 Å.", "Formation energy: −0.436 eV per atom, from fcc Rh (space group Fm-3m), α-Mn (space group I-43m, taken as ferrimagnetic, unlike the real metal) and grey Sn (space group Fd-3m).", "Magnetism: antiferromagnetic, with no net moment. Spins are parallel out to 4.27 Å, and opposed in all of the Mn–Mn pairs at 4.59 Å and in none at 6.04 Å. The spins form alternating (001) layers, 3.5 Å apart. In the usual cubic axes of the undistorted crystal, they are (100) layers. The moments within atomic spheres, whose radii are about 0.4 of each atom's shortest bond and so grow with it, are Mn ±3.82, Sn ±0.03 μB.", "This is the lowest state found from six collinear starts. On the structure relaxed from parallel spins, rougher runs with fewer k-points give the states these energies in meV per Mn, by the share of Mn–Mn pairs that are opposed: parallel, 0; 1/4 at 4.47 Å and half at 6.33 Å, +41; 2/3 at 4.47 Å and 1/3 at 6.33 Å, +52; this order (2/3 at 4.47 Å and none at 6.33 Å), +55. With each relaxed and with the full k-points, this state lies 33 meV per Mn below parallel spins. The list leaves out further states, from +59 up.", "This order ends lower than in the list, after a relaxation that strains the crystal by up to 9.1%.", "Band gap (revPBE): none, so it is a metal. Its electrons could fill whole bands, but these overlap the next by at least 1.13 eV. The density of states at the Fermi level, averaged over about 0.1 eV, is 0.22 per eV per atom."]}, "run_times": {"this_calculation": ["revPBE single point, 10 runs (spin-polarised): from 5 s (4 atoms, 8×8×8 k-mesh, light settings) to 21 s (8 atoms, 640 k-points) on 4 vCPUs (Intel Xeon), summing to 1.8 min.", "revPBE relaxation, 5 runs (spin-polarised): from 8 s (4 atoms, 9×9×9 k-mesh, 5 steps) to 29 s (8 atoms, 294 k-points, 7 steps) on 4 vCPUs (Intel Xeon), summing to 94 s.", "revPBE single point (4 atoms, 8×8×8 k-mesh, spin-polarised, light settings): 4 s on 4 vCPUs (Intel Xeon).", "revPBE single point with band energies (8 atoms, 640 k-points, bands at 179 k-points, spin-polarised): 8 s on 16 vCPUs (AMD EPYC).", "Together these used 16 vCPU-minutes."]}}